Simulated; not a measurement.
{"reaction": "GeCl2(NH2)2 → GeCl2(NH2) + NH2", "what": "Loss of NH2 from diaminodichlorogermane as a radical, in the gas", "ligands": {"NH2": "amido"}, "about": "Each species is calculated as one uncharged molecule in vacuum, in its lowest form found, whatever its form in a real solid, liquid or vapour. Molecules are chosen to fill series, and some have never been made.", "series": ["Loss of NH2 from MCl2(NH2)2 as a radical, in the gas", "Loss of X from GeCl2X2 as a radical, in the gas", "Loss of NH2 from Ge(NH2)2Z2 as a radical, in the gas", "Loss of NH2 from Ge(NH2)ₙCl₄₋ₙ as a radical, in the gas"], "method": {"program": "The DFT code, in Gaussian basis sets, with all electrons and scalar relativity (X2C).", "structures": "Shapes, conformers and spins were searched with the learned potential OrbMol-v2. The lowest few of each spin were then relaxed in PBE0-D3(BJ), which also gave the harmonic vibrations. That used x2c-TZVPPall on C and H, and the energies' basis on other atoms.", "energies": "Single points on those structures, each with a search for lower electronic states, in x2c-TZVPPall (quadruple zeta from K on) with added diffuse functions, and with no counterpoise correction. Open shells are unrestricted, and so is a singlet where that lowers it. Each species has the spin that is lowest in ωB97M-V, which is the main method. ωB97M(2) is a double hybrid.", "CCSD(T)": "On restricted Hartree–Fock orbitals, in x2c-TZVPPall, plus MP2's change on going to x2c-QZVPPall with added diffuse functions. Hf to Hg instead have cc-pwCVTZ-PP and cc-pwCVQZ-PP, with core potentials. The valence is correlated, with any shells just under it, and the rest is frozen. It isn't extrapolated to a complete basis.", "thermal_terms": "An ideal gas at 1 bar, of rigid rotors with PBE0-D3(BJ)'s unscaled harmonic vibrations. The entropy of modes under about 100 cm⁻¹ is damped by Grimme's formula. Only one conformer counts, so entropies and free energies of floppy molecules are rough. All the methods share these terms, and the spin–orbit shift.", "charges_and_bond_orders": "Intrinsic charges and spin populations come from the DFT code's own form of intrinsic atomic orbitals, and bond orders are Wiberg–Mayer indices in similar orbitals.", "spin_orbit_coupling": "Only degenerate radicals' first-order lowering is counted, from their PBE0 orbitals, or for a free atom from the DFT code's built-in PBE atom."}, "check_against_measurements": "This reaction counts as unchecked, as the check had too few cases like it. On 36 measured main-group bond enthalpies (nearly all to H, halogens or alkyls, and none of them to Ga or In), ωB97M-V is off by a mean of 10 kJ/mol (3.1%), and passes the marks that were set beforehand.", "check_of_the_search": "Of 139 random reactions that were searched again, with 2.5 times the effort and other random starts, 0 of 263 species and 2 of 32 saddles came out over 4 kJ/mol lower. The largest fall in a barrier was 41 kJ/mol (13%). The reaction enthalpies moved by a mean of 0.1 kJ/mol (0.04%). That leaves out 1 whose repeat hadn't ended.", "products_less_reactants": {"enthalpy_at_298_K_kJ_per_mol": {"ωB97M-V": 354.5, "PBE0-D3(BJ)": 343.0, "r²SCAN-D4": 328.7, "ωB97M(2)": 366.4, "CCSD(T)": 363.5}, "agreement": "The 5 values agree on its sign. They span 38 kJ/mol, or 11% of ωB97M-V's.", "its_parts_kJ_per_mol": {"ωB97M-V electronic energy": 370.4, "spin–orbit shift": 0.0, "PBE0-D3(BJ) zero-point energy": -21.2, "heating to 298 K": 5.2}, "PBE0-D3(BJ)_entropy_at_298_K_J_per_mol_K": 169, "ωB97M-V_Gibbs_energy_at_1_bar_kJ_per_mol": {"298 K": 304, "500 K": 270, "700 K": 236}, "D3(BJ)_dispersion's_part_of_PBE0's_value_kJ_per_mol": 6.6}, "the_broken_bond_in_PBE0-D3(BJ)": {"ligand": "NH2", "distances_Å": {"Ge–N": 1.8}, "bond_order": 0.92, "relaxed_force_constant_N_per_m": 358, "ligand's_intrinsic_charge_e": -0.28, "ligand's_Bader_charge_e": -0.48, "electronic_energy_to_part_the_unrelaxed_fragments_kJ_per_mol": 377, "their_relaxation_afterwards_kJ_per_mol": {"the rest": -16, "the ligand": -3}}, "ceilings_on_the_rate": {"method": "A rough ceiling, as no path was searched: the equilibrium constant, times the rate at which the two products would rejoin if every collision of hard spheres 5 Å across did so, and at most kT/h. A barrier to rejoining, a change of spin or the need to line up makes the real rate lower, perhaps by powers of ten. It's the forward rate alone, in the high-pressure limit, so a small molecule at a reactor's pressure can be far slower, and a surface far faster. The rates aren't checked against measurements, and an error of 10 kJ/mol changes one 8-fold at 300 °C. The methods share their entropies, whose error can be tenfold too, and isn't in the spread.", "200 °C": {"log10_of_the_rate_per_s": {"ωB97M-V": -20.3, "PBE0-D3(BJ)": -19.0, "r²SCAN-D4": -17.4, "ωB97M(2)": -21.6, "CCSD(T)": -21.3}, "spread_across_methods_in_powers_of_ten": 4.2, "in_ωB97M-V": {"set_by": "the products' parting", "ΔH_kJ_per_mol": 354, "log10_of_the_prefactor_of_exp(−ΔH/RT)_per_s": 18.8}}, "300 °C": {"log10_of_the_rate_per_s": {"ωB97M-V": -13.5, "PBE0-D3(BJ)": -12.5, "r²SCAN-D4": -11.2, "ωB97M(2)": -14.6, "CCSD(T)": -14.3}, "spread_across_methods_in_powers_of_ten": 3.4, "in_ωB97M-V": {"set_by": "the products' parting", "ΔH_kJ_per_mol": 353, "log10_of_the_prefactor_of_exp(−ΔH/RT)_per_s": 18.7}}, "400 °C": {"log10_of_the_rate_per_s": {"ωB97M-V": -8.8, "PBE0-D3(BJ)": -7.9, "r²SCAN-D4": -6.8, "ωB97M(2)": -9.7, "CCSD(T)": -9.5}, "spread_across_methods_in_powers_of_ten": 2.9, "in_ωB97M-V": {"set_by": "the products' parting", "ΔH_kJ_per_mol": 352, "log10_of_the_prefactor_of_exp(−ΔH/RT)_per_s": 18.6}}}, "species": [{"species": "GeCl2(NH2)2", "name": "diaminodichlorogermane", "formula": "H4Cl2GeN2", "spin": "singlet", "starts_relaxed": {"by the learned potential": 32, "by DFT, until clearly higher": 1}, "in_PBE0-D3(BJ)": {"bonds_to_the_centre": [{"ligand": "Cl", "count": 2, "distances_Å": {"Ge–Cl": 2.148}, "bond_order": 0.83, "relaxed_force_constant_N_per_m": 240, "ligand's_intrinsic_charge_e": -0.34}, {"ligand": "NH2", "count": 2, "distances_Å": {"Ge–N": 1.799}, "bond_order": 0.92, "relaxed_force_constant_N_per_m": 358, "ligand's_intrinsic_charge_e": -0.28}], "angles_degrees": {"Cl–Ge–Cl": [106], "Cl–Ge–N": [105, 116], "N–Ge–N": [108]}, "centre's_charge_e": {"intrinsic": 1.23, "Bader": 2.1}, "dipole_moment_D": 1.77, "highest_filled_level_eV": -8.27, "orbital_gap_eV": 7.35, "zero_point_energy_kJ_per_mol": 145.4, "entropy_at_298_K_J_per_mol_K": 371, "strongest_harmonic_infrared_bands_[cm⁻¹,km/mol]": [[418, 85], [577, 396], [1567, 72], [3568, 59], [3670, 63]], "atoms_Å": "Ge 0.000 0.000 0.000; Cl 1.588 0.566 -1.331; Cl -1.472 1.558 -0.139; N 0.786 -0.213 1.604; H 1.449 0.513 1.838; H 0.135 -0.342 2.366; N -0.881 -1.515 -0.408; H -0.280 -2.321 -0.519; H -1.496 -1.432 -1.204"}}, {"species": "GeCl2(NH2)", "name": "amidodichlorogermanium", "formula": "H2Cl2GeN", "spin": "doublet", "⟨S²⟩_in_ωB97M-V": 0.755, "starts_relaxed": {"by the learned potential": 24, "by DFT, until clearly higher": 3}, "in_PBE0-D3(BJ)": {"bonds_to_the_centre": [{"ligand": "Cl", "count": 2, "distances_Å": {"Ge–Cl": 2.165}, "bond_order": 0.92, "relaxed_force_constant_N_per_m": 218, "ligand's_intrinsic_charge_e": -0.3}, {"ligand": "NH2", "count": 1, "distances_Å": {"Ge–N": 1.831}, "bond_order": 1.02, "relaxed_force_constant_N_per_m": 285, "ligand's_intrinsic_charge_e": -0.22}], "angles_degrees": {"Cl–Ge–Cl": [110], "Cl–Ge–N": [105]}, "centre's_charge_e": {"intrinsic": 0.82, "Bader": 1.49}, "centre's_intrinsic_spin_population": 0.55, "dipole_moment_D": 3.25, "highest_filled_level_eV": -6.82, "orbital_gap_eV": 2.99, "zero_point_energy_kJ_per_mol": 73.8, "entropy_at_298_K_J_per_mol_K": 346, "strongest_harmonic_infrared_bands_[cm⁻¹,km/mol]": [[405, 97], [548, 135], [676, 36], [1554, 39], [3543, 47]], "atoms_Å": "Ge 0.000 0.000 0.000; Cl -1.044 1.885 -0.206; Cl 0.345 -0.427 2.094; N 1.662 0.290 -0.710; H 1.658 0.593 -1.675; H 2.306 -0.482 -0.592"}}, {"species": "NH2", "name": "aminyl radical", "formula": "H2N", "smiles": "[NH2]", "spin": "doublet", "⟨S²⟩_in_ωB97M-V": 0.753}], "run_times": ["search over shapes, conformers and spins, with the learned potential OrbMol-v2, 3 runs (3 to 9 atoms): 13 to 62 s each on 4 vCPUs (AMD EPYC).", "PBE0-D3(BJ) relaxations and vibrations, in the DFT code, 3 runs (3 to 9 atoms): 11 to 180 s each on 4 vCPUs (AMD EPYC).", "single points in four functionals, with PBE0's charges and bond orders, in the DFT code, 3 runs (3 to 9 atoms): 13 to 63 s each on 4 vCPUs (AMD EPYC).", "CCSD(T) in a triple-zeta basis, and MP2 in a quadruple-zeta one, in the DFT code (9 atoms): 34 s on 16 vCPUs (AMD EPYC).", "CCSD(T) in a triple-zeta basis, and MP2 in a quadruple-zeta one, in the DFT code (6 atoms): 70 s on 8 vCPUs (AMD EPYC).", "CCSD(T) in a triple-zeta basis, and MP2 in a quadruple-zeta one, in the DFT code (3 atoms): 6 s on 4 vCPUs (AMD EPYC).", "PBE0-D3(BJ) single points of the two unrelaxed fragments, in the DFT code (6 atoms): 8 s on 4 vCPUs (AMD EPYC)."]}